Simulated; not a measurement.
{"formula": "PrAs", "space_group": "Fm-3m", "property": "relaxed structure and ground state", "method": {"name": "B3LYP", "program": "our DFT code", "in_general": "The crystal is relaxed with density functional theory in our DFT code, a plane-wave PAW code, using B3LYP, a hybrid functional that was fitted to molecules, with a fifth of exact exchange, with spin. DFT starts from a learned potential's guess (PET-MAD or PET-OMat) where that lies near the starting structure, and from the starting structure too where the guess goes far. A few collinear magnetic orders are tried wherever a moment survives, and the relaxation keeps the starting symmetry unless such an order lowers it. All this is at 0 K, for perfectly ordered crystals, without zero-point energy, spin–orbit coupling, a Hubbard U or long-range dispersion forces. Here r²SCAN relaxes each crystal first and searches its magnetic orders. B3LYP then relaxes it again on a coarser k-mesh, and its energy is corrected to the usual mesh by the change that r²SCAN shows between the two. In HSE06, where we tested it, that leaves an error of about 2 meV per atom in an insulator, and up to 20 in a metal. Where both functionals give a crystal no moments and a gap of over 0.15 eV, and r²SCAN shows that the coarser mesh displaces its structure, that is corrected in the same way.", "caveats": ["Holding 4f in the core can leave false steps in formation energy against La and Lu, which keep it in the valence. We haven't measured them in B3LYP. A frozen 4f shell overstates the lanthanides' contraction. In our r²SCAN tests against measured cells, insulators' volumes were typically 2% too large with Pr or Nd and 1 to 2% too small with Dy to Tm, against 0.5% too large with Y, La or Lu.", "Our PAW files hold the 4f electrons of Pr in the core, as those of a trivalent ion, so its 4f moments and levels are left out unless a method treats that shell by name."]}, "notes": ["Pr is calculated as trivalent, with its 4f electrons held in the core, so their moment and levels are left out. Its PAW file is pslibrary's, regenerated by Quantum ESPRESSO 7.5's atomic code with an added f projector that was set by agreement with VASP.", "Holding 4f in the core can leave false steps in formation energy against La and Lu, which keep it in the valence. We haven't measured them in B3LYP. A frozen 4f shell overstates the lanthanides' contraction. In our r²SCAN tests against measured cells, insulators' volumes were typically 2% too large with Pr or Nd and 1 to 2% too small with Dy to Tm, against 0.5% too large with Y, La or Lu.", "B3LYP began from r²SCAN's result, and ran on a coarser k-mesh. Its energy is corrected to the usual mesh by the change that r²SCAN shows between the two, which in a metal leaves it uncertain by 5 to 20 meV per atom."], "caution": "Some of these results are doubtful; see the notes after them.", "structure": {"cell": {"a": 6.165}, "sites": [["Pr", "4a", 0, 0, 0], ["As", "4b", 0.5, 0.5, 0.5]], "relaxed_in": "B3LYP", "starting_structure": "a measured one from the Crystallography Open Database", "before_relaxation": {"space_group": "Fm-3m", "cell": {"a": 5.997}, "sites": [["Pr", "4a", 0, 0, 0], ["As", "4b", 0.5, 0.5, 0.5]]}}, "values": {"volume_Å3_per_atom": 29.28, "density_g_per_cm3": 6.12, "formation_energy_eV_per_atom": -1.748, "magnetic_order_without_4f_moments": "none"}, "measured": ["Measured at an unlisted temperature: a = 5.997 Å (Wyckoff, Crystal Structures, volume 1, 1963; COD 9008698). The relaxed volume is 8.6% larger."], "notes_on_the_results": {"notes": ["Relaxed PrAs: space group Fm-3m, 2 atoms in the primitive cell, 29.28 Å³ per atom, 6.12 g/cm³", "Neighbours: Pr has 6 As at 3.08 Å [PrAs₆ octahedron]. As has 6 Pr at 3.08 Å.", "Formation energy: −1.748 eV per atom, from double hcp Pr (space group P6_3/mmc) and grey As (space group R-3m).", "Magnetism: no moments. Pr's 4f moment is left out, since its 4f electrons are held in the core. No lower state with moments came from a search in r²SCAN.", "r²SCAN had relaxed the crystal to 28.28 Å³ per atom.", "Band gap (B3LYP): not settled. The run ends with no gap, but an unscreened hybrid keeps a slight overlap of bands that its start had, so a gap of a few tenths of an eV isn't ruled out."]}, "run_times": {"this_calculation": ["Our DFT code, r²SCAN single point, 6 runs (2 atoms): from 1 s (1,024 k-points, light settings) to 7 s (1,024 k-points, spin-polarised, light settings) on 4 vCPUs, summing to 22 s.", "Our DFT code, r²SCAN relaxation, 2 runs (2 atoms, 4 steps): 7 s (12×12×12 k-mesh) and 8 s (16×16×16 k-mesh) on 4 vCPUs (AMD EPYC).", "Our DFT code, B3LYP relaxation (2 atoms, 9×9×9 k-mesh, 4 steps): 2.8 min on 16 vCPUs (Intel Xeon).", "Together these used 47 vCPU-minutes."]}}